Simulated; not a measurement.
{"formula": "C12H8P8", "space_group": "P-1", "property": "electric field gradients and quadrupole couplings", "method": {"name": "r²SCAN+rVV10", "program": "dft", "known_error": "In our tests on 74 crystals, 83 quadrupole couplings of various elements lay typically 10% from the measured ones, and within 25% four times in five, though small ones can be far off."}, "notes": ["The gradients are for atoms at rest. Vzz is the tensor's principal value of largest size. A coupling is the size of eQVzz/h, for the isotope's tabulated quadrupole moment Q (Stone, IAEA, INDC(NDS)-0833, 2021). A site's number counts its element's sites in the structure's order.", "Our tests had no ²H. Where water or a CH₃, NH₃ or NH₄ group turns, a measured coupling is an average, and can be far smaller.", "The remaining notes are on the crystal's structure and ground state.", "In a crystal of molecules, the gap in r²SCAN+rVV10 was typically 35 to 45% narrower than by G₀W₀ in our tests."], "values": {"sites": {"C1": {"Vzz_1e21_V_per_m2": 3.13, "asymmetry": 0.11}, "C2": {"Vzz_1e21_V_per_m2": 3.23, "asymmetry": 0.09}, "C3": {"Vzz_1e21_V_per_m2": 2.23, "asymmetry": 0.65}, "C4": {"Vzz_1e21_V_per_m2": 3.14, "asymmetry": 0.1}, "C5": {"Vzz_1e21_V_per_m2": 3.26, "asymmetry": 0.04}, "C6": {"Vzz_1e21_V_per_m2": 3.26, "asymmetry": 0.12}, "C7": {"Vzz_1e21_V_per_m2": 2.17, "asymmetry": 0.7}, "C8": {"Vzz_1e21_V_per_m2": 3.0, "asymmetry": 0.14}, "C9": {"Vzz_1e21_V_per_m2": 3.41, "asymmetry": 0.03}, "C10": {"Vzz_1e21_V_per_m2": 2.15, "asymmetry": 0.73}, "C11": {"Vzz_1e21_V_per_m2": 3.07, "asymmetry": 0.1}, "C12": {"Vzz_1e21_V_per_m2": 2.26, "asymmetry": 0.69}, "H1": {"Vzz_1e21_V_per_m2": 2.86, "asymmetry": 0.05, "Vzz_axis": "towards a neighbouring C", "isotope": "2H", "quadrupole_coupling_size_MHz": 0.198, "highest_NQR_line_MHz": 0.151}, "H2": {"Vzz_1e21_V_per_m2": 2.87, "asymmetry": 0.06, "Vzz_axis": "towards a neighbouring C", "isotope": "2H", "quadrupole_coupling_size_MHz": 0.198, "highest_NQR_line_MHz": 0.151}, "H3": {"Vzz_1e21_V_per_m2": 2.81, "asymmetry": 0.06, "Vzz_axis": "towards a neighbouring C", "isotope": "2H", "quadrupole_coupling_size_MHz": 0.194, "highest_NQR_line_MHz": 0.148}, "H4": {"Vzz_1e21_V_per_m2": 2.79, "asymmetry": 0.06, "Vzz_axis": "towards a neighbouring C", "isotope": "2H", "quadrupole_coupling_size_MHz": 0.193, "highest_NQR_line_MHz": 0.147}, "H5": {"Vzz_1e21_V_per_m2": 2.85, "asymmetry": 0.06, "Vzz_axis": "towards a neighbouring C", "isotope": "2H", "quadrupole_coupling_size_MHz": 0.197, "highest_NQR_line_MHz": 0.15}, "H6": {"Vzz_1e21_V_per_m2": 2.85, "asymmetry": 0.05, "Vzz_axis": "towards a neighbouring C", "isotope": "2H", "quadrupole_coupling_size_MHz": 0.197, "highest_NQR_line_MHz": 0.15}, "H7": {"Vzz_1e21_V_per_m2": 2.86, "asymmetry": 0.07, "Vzz_axis": "towards a neighbouring C", "isotope": "2H", "quadrupole_coupling_size_MHz": 0.198, "highest_NQR_line_MHz": 0.152}, "H8": {"Vzz_1e21_V_per_m2": 2.86, "asymmetry": 0.05, "Vzz_axis": "towards a neighbouring C", "isotope": "2H", "quadrupole_coupling_size_MHz": 0.197, "highest_NQR_line_MHz": 0.151}, "P1": {"Vzz_1e21_V_per_m2": -11.1, "asymmetry": 0.36}, "P2": {"Vzz_1e21_V_per_m2": -9.66, "asymmetry": 0.1}, "P3": {"Vzz_1e21_V_per_m2": -11.2, "asymmetry": 0.36}, "P4": {"Vzz_1e21_V_per_m2": -9.97, "asymmetry": 0.07}, "P5": {"Vzz_1e21_V_per_m2": -8.68, "asymmetry": 0.37}, "P6": {"Vzz_1e21_V_per_m2": -11.2, "asymmetry": 0.35}, "P7": {"Vzz_1e21_V_per_m2": -10.9, "asymmetry": 0.4}, "P8": {"Vzz_1e21_V_per_m2": -8.69, "asymmetry": 0.32}}}, "structure": {"cell": {"a": 7.735, "b": 9.922, "c": 10.523, "alpha": 87.45, "beta": 76.21, "gamma": 81.11}, "sites": [["C", "2i", 0.0055, 0.1797, 0.0559], ["C", "2i", 0.0391, 0.2944, 0.9786], ["C", "2i", 0.1133, 0.1326, 0.1423], ["C", "2i", 0.161, 0.519, 0.6723], ["C", "2i", 0.1795, 0.363, 0.9874], ["C", "2i", 0.1962, 0.3788, 0.6514], ["C", "2i", 0.2547, 0.2027, 0.1525], ["C", "2i", 0.2864, 0.318, 0.0746], ["C", "2i", 0.2956, 0.588, 0.6926], ["C", "2i", 0.3659, 0.3071, 0.6517], ["C", "2i", 0.467, 0.5178, 0.689], ["C", "2i", 0.4965, 0.6226, 0.3309], ["H", "2i", 0.0452, 0.6693, 0.0885], ["H", "2i", 0.0285, 0.5745, 0.6724], ["H", "2i", 0.1054, 0.8728, 0.9502], ["H", "2i", 0.0911, 0.3253, 0.6354], ["H", "2i", 0.205, 0.4523, 0.9268], ["H", "2i", 0.2692, 0.6971, 0.7086], ["H", "2i", 0.3953, 0.3722, 0.0815], ["H", "2i", 0.4271, 0.4266, 0.3003], ["P", "2i", 0.0738, 0.9799, 0.2419], ["P", "2i", 0.1653, 0.0598, 0.4043], ["P", "2i", 0.2719, 0.7163, 0.3373], ["P", "2i", 0.3024, 0.8691, 0.4764], ["P", "2i", 0.3231, 0.8381, 0.1525], ["P", "2i", 0.3929, 0.1424, 0.2685], ["P", "2i", 0.4142, 0.1228, 0.6286], ["P", "2i", 0.4541, 0.0506, 0.8257]], "relaxed_in": "r²SCAN+rVV10", "starting_structure": "a measured one from the Crystallography Open Database"}, "ground_state": {"method": "r²SCAN+rVV10", "program": "dft", "energy_above_hull_meV_per_atom": 152, "magnetic_order": "none"}, "run_times": {"this_property": ["r²SCAN+rVV10 single point with electric field gradients (56 atoms, 60 k-points): 30 s on 16 vCPUs (AMD EPYC)."]}}